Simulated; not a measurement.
{"formula": "La2Pd2Au", "space_group": "P4/mbm", "property": "electric field gradients and quadrupole couplings", "method": {"name": "r²SCAN", "program": "our DFT code", "known_error": "These runs use's own PAW data, which differ from the ground state's."}, "notes": ["The gradients are for atoms at rest. Vzz is the tensor's principal value of largest size. A coupling is the size of eQVzz/h, for the isotope's tabulated quadrupole moment Q (Stone, IAEA, INDC(NDS)-0833, 2021).", "Spin–orbit coupling is left out, which can move the gradients at and beside Au. In our tests it moved some heavy elements' by next to nothing, and Bi's in Bi₂Se₃ by over half."], "caution": "Some of these results are doubtful; see the notes after them.", "values": {"sites": {"La": {"Vzz_1e21_V_per_m2": -3.99, "asymmetry": 0.04, "isotope": "139La", "quadrupole_coupling_size_MHz": 19.9, "highest_NQR_line_MHz": 4.26}, "Pd": {"Vzz_1e21_V_per_m2": 11.3, "asymmetry": 0.44, "isotope": "105Pd", "quadrupole_coupling_size_MHz": 180, "highest_NQR_line_MHz": 52.1}, "Au": {"Vzz_1e21_V_per_m2": 19.8, "asymmetry": 0.0, "Vzz_axis": "along c", "isotope": "197Au", "quadrupole_coupling_size_MHz": 261, "highest_NQR_line_MHz": 131}}}, "structure": {"cell": {"a": 7.776, "c": 3.923}, "sites": [["La", "4g", 0.1793, 0.6793, 0], ["Pd", "4h", 0.3734, 0.8734, 0.5], ["Au", "2b", 0, 0, 0.5]], "relaxed_in": "r²SCAN", "starting_structure": "a calculated one from the Alexandria database"}, "ground_state": {"method": "r²SCAN", "program": "our DFT code", "energy_above_hull_meV_per_atom": 15, "magnetic_order": "none"}, "notes_on_the_results": {"notes": ["By Löwdin's projections in our DFT code, Au's d orbitals hold 9.68 electrons, and dxy + dx²−y² − (dxz + dyz)/2 − dz² is −0.02, with z along the axis of Vzz. These counts move charge from anions to cations, so they compare only between sites with like neighbours, and to about 0.03 electron. A positive imbalance makes Vzz more positive, but uneven p orbitals, which aren't counted, often outweigh it.", "The gradient at Pd is what is left of large parts that cancel. In our repeats of gradients over 0.3 × 10²¹ V/m² that passed our other checks, our DFT code's and VASP's sizes differed by over a quarter at 3 of 36 sites of Pd.", "The gradient at Au is less sure than the known error says. Those of linear gold(I) were 11 to 38% too small, and those of square-planar gold(III) up to 1.9 mm/s off, most of all where the measured one is near zero.", "At La and Pd, a coarser mesh of k-points may change the gradient by up to a quarter, or by 0.04 × 10²¹ V/m² where it is small.", "The remaining notes are on the crystal's structure and ground state.", "Another structure of this formula, one built by analogy with a form of La₂Ni₂Au, in space group Cmmm, lies 11 meV per atom below the crystal."]}, "run_times": {"this_property": ["Our DFT code, r²SCAN single point with electric field gradients (10 atoms, 1,664 k-points): 1.7 min on 4 vCPUs (Intel Xeon).", "Our DFT code, r²SCAN single point with electric field gradients on a coarser k-mesh as a check (10 atoms, 784 k-points): 39 s on 4 vCPUs (Intel Xeon).", "Our DFT code, r²SCAN single point (10 atoms, 400 k-points): 48 s on 4 vCPUs (Intel Xeon).", "Together these used 13 vCPU-minutes."]}}